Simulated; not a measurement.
{"material": "amorphous AlLuO₃ on SiGe", "family": "amorphous insulators on silicon, germanium and other cubic channels", "design": {"channel": "SiGe", "host": "Lu", "guest": "Al", "share": 0.5, "nitrogen": 0}, "what": "one periodic stack of amorphous AlLuO₃ and SiGe(001), with two interfaces", "formula": "Al26Lu26Ge44O94Si44", "method": "A stack is periodic, with two abrupt interfaces on SiGe(001), and has no native oxide, interlayer, hydrogen or fixed charge. The insulator has just enough extra anions to take the electrons of the faces' cut bonds. The channel is an unstrained, ordered cell of eight atoms, and not a random alloy. The insulator was melted and quenched between the faces by the learned potential PET-MAD, with every mass set to 25 u, under restraints that keep the channel whole, its back bonds free of anions, the anions apart and the film unpolarised. Then r²SCAN relaxed it for up to about eight steps at one k-point, with the channel's inner planes held, and lined up the two sides by the potentials at their atoms. The insulator's edges are medians over 6 cells of the glass alone, which PET-MAD quenched and r²SCAN relaxed. They are from PBE0 with 1/ε∞ of exact exchange, in one snapshot of PET-MAD's zero-point and 300 K vibrations. The channel's edges are HSE06's at r²SCAN's lattice, with the valence edge raised as spin–orbit coupling raises r²SCAN's. The code is our DFT code, but for the channel's lattice and spin–orbit shift and the glass's ε∞, which are VASP's.", "check_against_measurements": {"summary": "This method failed its check, against internal photoemission from one group on 12 channels and photoemission from seven groups on silicon. Between channels, a change in the insulator's conduction edge over the channel's valence edge was 0.68 eV off (root mean square), where 0.5 was allowed and predicting no change gives 0.70. A change of insulator was 0.69 eV off for electrons, against 0.64, and 0.87 for holes, against 0.92. Without silica, both were about twice as far off as predicting no change. Against internal photoemission, the conduction edges of insulators other than silica lay 0.5 eV too low on silicon, on average, and 0.5 eV too high on germanium. Barriers for holes were 0.7 eV too high on average, and Al₂O₃'s and HfO₂'s on silicon 0.9 to 2.3 eV too high. Nine of the alloy channels weren't compared, SiGe among them. The channel's gap, which the barrier for electrons subtracts, is unchecked, as are the density, the permittivity and the bonds.", "properties": {}}, "caveats": ["The potential feels no long-range field, and it sets where the ions near the interface end up, and so the interface's dipole. Melting eight pairs again in r²SCAN moved their mean barriers by up to 0.7 eV, and the standard errors leave that out.", "A stack has a gap if r²SCAN gives it over 0.3 eV at its one k-point. The others are averaged in, and the mean is unsound if they are the majority.", "By our own rule, a cell is partly crystallised if its cations' strongest Bragg peak is over half a perfect crystal's. Glassy ones have 0.15 to 0.4 of it, and some lie between.", "The hybrid's gaps of these glasses can miss those of real films by about 2 eV either way. Silica's is 9.9 eV against a measured 8.9 (Afanas'ev and Stesmans, 2000)."], "this_stack": {"electron_barrier_ev": 2.559, "hole_barrier_ev": 2.957, "r2scan_gap_at_one_k_point_ev": 0.369}, "mean_of_all_stacks": {"electron_barrier_ev": 2.439, "hole_barrier_ev": 3.077, "percent_with_a_gap": 90.0}, "partly_crystallised": false, "strongest_bragg_peak_of_the_cations": 0.26, "mean_atom_of_the_channel_faces": {"bonds_to_insulator_anions": 2.0, "bonds_to_insulator_cations": 0.0, "bonds_along_the_face": 0.0, "share_with_under_four_bonds": 0.062}, "largest_force_left_ev_angstrom": 0.458, "quench_ps": 13.8, "structure_from_learned_potential": {"lattice_angstrom": [[11.106, 0.0, 0.0], [0.0, 11.106, 0.0], [0.0, 0.0, 30.912]], "sites_fractional": [["Si", 0.0115, 0.018, 0.4482], ["Ge", 0.2224, 0.2251, 0.454], ["Si", 0.962, 0.4854, 0.456], ["Ge", 0.2728, 0.7623, 0.4407], ["Si", 0.4694, 0.9761, 0.4486], ["Ge", 0.7631, 0.2633, 0.4519], ["Si", 0.5351, 0.5011, 0.4494], ["Ge", 0.7164, 0.7382, 0.4516], ["Si", 0.1101, 0.3783, 0.4111], ["Ge", 0.3711, 0.1248, 0.4055], ["Si", 0.1153, 0.8751, 0.4043], ["Ge", 0.3884, 0.6097, 0.404], ["Si", 0.6283, 0.3687, 0.4021], ["Ge", 0.8792, 0.1287, 0.4041], ["Si", 0.6124, 0.8764, 0.4038], ["Ge", 0.8719, 0.6267, 0.4076], ["Si", 0.004, 0.2531, 0.3603], ["Ge", 0.2439, 0.9995, 0.3595], ["Si", 0.9987, 0.7466, 0.3606], ["Ge", 0.2424, 0.4951, 0.3624], ["Si", 0.4999, 0.2461, 0.3601], ["Ge", 0.7455, 0.0009, 0.3609], ["Si", 0.5015, 0.7458, 0.3587], ["Ge", 0.7482, 0.5024, 0.3593], ["Si", 0.1223, 0.125, 0.3144], ["Ge", 0.3778, 0.375, 0.3144], ["Si", 0.1223, 0.625, 0.3144], ["Ge", 0.3778, 0.875, 0.3144], ["Si", 0.6223, 0.125, 0.3144], ["Ge", 0.8778, 0.375, 0.3144], ["Si", 0.6223, 0.625, 0.3144], ["Ge", 0.8778, 0.875, 0.3144], ["Si", 0.0027, 0.0, 0.2695], ["Ge", 0.2472, 0.25, 0.2695], ["Si", 0.0027, 0.5, 0.2695], ["Ge", 0.2472, 0.75, 0.2695], ["Si", 0.5027, 0.0, 0.2695], ["Ge", 0.7472, 0.25, 0.2695], ["Si", 0.5027, 0.5, 0.2695], ["Ge", 0.7472, 0.75, 0.2695], ["Si", 0.1223, 0.375, 0.2245], ["Ge", 0.3778, 0.125, 0.2245], ["Si", 0.1223, 0.875, 0.2245], ["Ge", 0.3778, 0.625, 0.2245], ["Si", 0.6223, 0.375, 0.2245], ["Ge", 0.8778, 0.125, 0.2245], ["Si", 0.6223, 0.875, 0.2245], ["Ge", 0.8778, 0.625, 0.2245], ["Si", 0.0027, 0.25, 0.1796], ["Ge", 0.2472, 0.0, 0.1796], ["Si", 0.0027, 0.75, 0.1796], ["Ge", 0.2472, 0.5, 0.1796], ["Si", 0.5027, 0.25, 0.1796], ["Ge", 0.7472, 0.0, 0.1796], ["Si", 0.5027, 0.75, 0.1796], ["Ge", 0.7472, 0.5, 0.1796], ["Si", 0.1223, 0.125, 0.1347], ["Ge", 0.3778, 0.375, 0.1347], ["Si", 0.1223, 0.625, 0.1347], ["Ge", 0.3778, 0.875, 0.1347], ["Si", 0.6223, 0.125, 0.1347], ["Ge", 0.8778, 0.375, 0.1347], ["Si", 0.6223, 0.625, 0.1347], ["Ge", 0.8778, 0.875, 0.1347], ["Si", 0.0079, 0.9967, 0.0877], ["Ge", 0.2521, 0.2451, 0.0894], ["Si", 0.0089, 0.4979, 0.0901], ["Ge", 0.2494, 0.7443, 0.0873], ["Si", 0.5107, 0.9966, 0.0915], ["Ge", 0.7516, 0.2446, 0.0865], ["Si", 0.5084, 0.4982, 0.0881], ["Ge", 0.7543, 0.7395, 0.0908], ["Si", 0.1371, 0.3795, 0.0451], ["Ge", 0.3965, 0.1266, 0.0477], ["Si", 0.1272, 0.8716, 0.0408], ["Ge", 0.3803, 0.6152, 0.0417], ["Si", 0.6322, 0.3781, 0.0408], ["Ge", 0.8905, 0.1219, 0.0399], ["Si", 0.6288, 0.8674, 0.0487], ["Ge", 0.9071, 0.6427, 0.0462], ["Si", 0.9965, 0.2791, 0.0001], ["Ge", 0.2833, 0.9944, 0.0008], ["Si", 0.0139, 0.7866, 0.9804], ["Ge", 0.2692, 0.4798, 0.9898], ["Si", 0.501, 0.2558, 0.9983], ["Ge", 0.7755, 0.9622, 0.0004], ["Si", 0.4831, 0.7726, 0.0034], ["Ge", 0.7914, 0.4971, 0.0028], ["O", 0.2651, 0.7764, 0.7379], ["Al", 0.328, 0.6792, 0.5427], ["O", 0.8101, 0.3492, 0.6461], ["Al", 0.0752, 0.3275, 0.9047], ["O", 0.6534, 0.1982, 0.7053], ["O", 0.7894, 0.7326, 0.6364], ["Lu", 0.6625, 0.7546, 0.6982], ["Al", 0.1777, 0.8234, 0.6933], ["O", 0.5004, 0.6696, 0.8622], ["O", 0.0084, 0.5715, 0.4947], ["O", 0.5416, 0.1902, 0.9532], ["O", 0.1312, 0.5627, 0.7584], ["O", 0.0824, 0.8072, 0.7978], ["O", 0.5176, 0.0344, 0.4932], ["O", 0.5474, 0.3483, 0.6545], ["O", 0.494, 0.8628, 0.8079], ["O", 0.3193, 0.8184, 0.5673], ["O", 0.6798, 0.3983, 0.7739], ["O", 0.5585, 0.7351, 0.9595], ["Al", 0.0332, 0.4904, 0.8306], ["O", 0.6852, 0.4714, 0.8558], ["O", 0.2661, 0.2101, 0.7342], ["O", 0.0521, 0.074, 0.7987], ["O", 0.1929, 0.6029, 0.5598], ["Lu", 0.0998, 0.0387, 0.9159], ["O", 0.2244, 0.0, 0.6112], ["O", 0.0189, 0.649, 0.9603], ["O", 0.4431, 0.0606, 0.6635], ["O", 0.8771, 0.8451, 0.9814], ["O", 0.2224, 0.3757, 0.8967], ["Lu", 0.1152, 0.76, 0.8824], ["O", 0.0709, 0.8148, 0.5456], ["Lu", 0.7021, 0.9862, 0.5188], ["Al", 0.3639, 0.1424, 0.7752], ["O", 0.8987, 0.54, 0.8054], ["O", 0.9952, 0.5846, 0.6163], ["Lu", 0.9911, 0.2951, 0.6598], ["O", 0.9443, 0.2164, 0.7197], ["O", 0.2843, 0.2437, 0.5069], ["O", 0.1417, 0.5993, 0.841], ["O", 0.3534, 0.4543, 0.7107], ["O", 0.6851, 0.5392, 0.5745], ["O", 0.2881, 0.9888, 0.782], ["Al", 0.8465, 0.8341, 0.8776], ["O", 0.6953, 0.0543, 0.86], ["O", 0.9328, 0.9649, 0.8907], ["Lu", 0.9443, 0.0182, 0.7216], ["Lu", 0.5361, 0.3939, 0.7225], ["Al", 0.0427, 0.0216, 0.6254], ["O", 0.8416, 0.8664, 0.8217], ["Al", 0.1514, 0.9509, 0.8072], ["O", 0.9034, 0.0504, 0.6535], ["Lu", 0.6688, 0.9345, 0.8009], ["O", 0.041, 0.8557, 0.6297], ["O", 0.4836, 0.7926, 0.7267], ["Al", 0.681, 0.2651, 0.6528], ["O", 0.3887, 0.8756, 0.9878], ["Al", 0.7863, 0.432, 0.816], ["O", 0.8421, 0.2815, 0.8201], ["Al", 0.2687, 0.405, 0.6659], ["Al", 0.9763, 0.944, 0.5422], ["O", 0.8677, 0.3809, 0.4715], ["O", 0.6959, 0.7469, 0.7705], ["Lu", 0.4801, 0.2233, 0.5172], ["O", 0.1077, 0.1604, 0.6434], ["O", 0.0518, 0.1943, 0.8722], ["Lu", 0.39, 0.8354, 0.8666], ["Lu", 0.5143, 0.6653, 0.7881], ["O", 0.3201, 0.2725, 0.6387], ["Lu", 0.6285, 0.7268, 0.5799], ["O", 0.4848, 0.0373, 0.7516], ["O", 0.798, 0.0598, 0.7718], ["O", 0.4093, 0.1374, 0.576], ["O", 0.5015, 0.3469, 0.5703], ["O", 0.8879, 0.8239, 0.7127], ["Al", 0.6164, 0.8606, 0.9291], ["O", 0.8921, 0.3756, 0.9884], ["Lu", 0.6151, 0.5815, 0.9045], ["Al", 0.398, 0.8867, 0.7608], ["O", 0.0925, 0.8625, 0.9449], ["O", 0.4679, 0.4386, 0.8966], ["O", 0.5364, 0.7277, 0.6393], ["Lu", 0.8762, 0.0929, 0.84], ["Lu", 0.7393, 0.9917, 0.6247], ["O", 0.6929, 0.1923, 0.4967], ["Al", 0.9432, 0.7406, 0.663], ["O", 0.24, 0.6942, 0.4921], ["O", 0.7104, 0.7991, 0.5045], ["Lu", 0.3755, 0.2752, 0.9155], ["O", 0.8969, 0.5769, 0.6971], ["Al", 0.5851, 0.0915, 0.9011], ["O", 0.599, 0.9221, 0.5765], ["Al", 0.0991, 0.6741, 0.5212], ["Lu", 0.7889, 0.2412, 0.754], ["Lu", 0.2676, 0.3844, 0.7692], ["O", 0.499, 0.1972, 0.8709], ["O", 0.3735, 0.8728, 0.4619], ["O", 0.985, 0.4543, 0.8895], ["O", 0.6921, 0.9864, 0.9517], ["Lu", 0.3269, 0.5556, 0.8679], ["O", 0.1931, 0.9356, 0.8634], ["Lu", 0.4212, 0.9549, 0.6042], ["Al", 0.4722, 0.2482, 0.6152], ["O", 0.8343, 0.9496, 0.5666], ["Al", 0.9233, 0.5787, 0.9211], ["O", 0.2616, 0.0777, 0.9519], ["O", 0.6235, 0.6098, 0.463], ["O", 0.4626, 0.2739, 0.7725], ["O", 0.0503, 0.2389, 0.9529], ["Al", 0.1922, 0.6924, 0.7838], ["O", 0.5152, 0.4257, 0.4943], ["O", 0.2687, 0.5388, 0.6364], ["O", 0.1166, 0.4156, 0.6887], ["O", 0.5592, 0.5829, 0.7187], ["O", 0.2775, 0.2105, 0.8188], ["O", 0.2792, 0.8056, 0.6498], ["O", 0.3872, 0.3446, 0.9831], ["Al", 0.187, 0.8421, 0.6002], ["O", 0.9293, 0.9665, 0.4877], ["O", 0.284, 0.7116, 0.904], ["O", 0.4071, 0.4854, 0.8059], ["O", 0.6626, 0.9482, 0.6872], ["O", 0.0844, 0.6985, 0.6886], ["Lu", 0.5352, 0.3534, 0.8319], ["O", 0.7074, 0.78, 0.8948], ["O", 0.6375, 0.1558, 0.616], ["O", 0.1107, 0.363, 0.5974], ["Al", 0.0537, 0.5532, 0.7084], ["Al", 0.5523, 0.4829, 0.5492], ["O", 0.4714, 0.6212, 0.5488], ["O", 0.3247, 0.7141, 0.8127], ["Al", 0.1362, 0.5186, 0.6036], ["Lu", 0.3964, 0.6596, 0.6798], ["O", 0.0444, 0.0658, 0.5686], ["Lu", 0.8183, 0.5355, 0.627], ["O", 0.9284, 0.6984, 0.8836], ["O", 0.7813, 0.5474, 0.9464], ["Al", 0.5608, 0.0613, 0.7019], ["Lu", 0.8859, 0.7275, 0.7755], ["O", 0.5066, 0.9502, 0.904], ["O", 0.1153, 0.1073, 0.4672], ["Lu", 0.2009, 0.196, 0.5788], ["Al", 0.1212, 0.2094, 0.8202], ["O", 0.1271, 0.9707, 0.7034], ["Lu", 0.2588, 0.1045, 0.6796], ["O", 0.0954, 0.3604, 0.8071]]}, "structure_after_r2scan": {"lattice_angstrom": [[11.106, 0.0, 0.0], [0.0, 11.106, 0.0], [0.0, 0.0, 30.912]], "sites_fractional": [["Si", 0.012, 0.0242, 0.4474], ["Ge", 0.2202, 0.233, 0.4517], ["Si", 0.9618, 0.4941, 0.4543], ["Ge", 0.2728, 0.7698, 0.4398], ["Si", 0.4681, 0.9831, 0.4478], ["Ge", 0.7648, 0.2713, 0.451], ["Si", 0.5353, 0.5088, 0.4481], ["Ge", 0.7144, 0.7456, 0.4501], ["Si", 0.1092, 0.383, 0.4104], ["Ge", 0.3701, 0.1312, 0.4049], ["Si", 0.1148, 0.8781, 0.4043], ["Ge", 0.3864, 0.6154, 0.4043], ["Si", 0.6275, 0.3727, 0.402], ["Ge", 0.8781, 0.1333, 0.4038], ["Si", 0.611, 0.8812, 0.4031], ["Ge", 0.8693, 0.634, 0.4068], ["Si", 0.0042, 0.2552, 0.3597], ["Ge", 0.245, 0.0008, 0.3592], ["Si", 0.9999, 0.7487, 0.3599], ["Ge", 0.2436, 0.4968, 0.3617], ["Si", 0.5014, 0.2485, 0.3594], ["Ge", 0.7468, 0.0024, 0.3602], ["Si", 0.5018, 0.7477, 0.3582], ["Ge", 0.7491, 0.5041, 0.3588], ["Si", 0.1223, 0.125, 0.3144], ["Ge", 0.3778, 0.375, 0.3144], ["Si", 0.1223, 0.625, 0.3144], ["Ge", 0.3778, 0.875, 0.3144], ["Si", 0.6223, 0.125, 0.3144], ["Ge", 0.8778, 0.375, 0.3144], ["Si", 0.6223, 0.625, 0.3144], ["Ge", 0.8778, 0.875, 0.3144], ["Si", 0.0027, 0.0, 0.2695], ["Ge", 0.2472, 0.25, 0.2695], ["Si", 0.0027, 0.5, 0.2695], ["Ge", 0.2472, 0.75, 0.2695], ["Si", 0.5027, 0.0, 0.2695], ["Ge", 0.7472, 0.25, 0.2695], ["Si", 0.5027, 0.5, 0.2695], ["Ge", 0.7472, 0.75, 0.2695], ["Si", 0.1223, 0.375, 0.2245], ["Ge", 0.3778, 0.125, 0.2245], ["Si", 0.1223, 0.875, 0.2245], ["Ge", 0.3778, 0.625, 0.2245], ["Si", 0.6223, 0.375, 0.2245], ["Ge", 0.8778, 0.125, 0.2245], ["Si", 0.6223, 0.875, 0.2245], ["Ge", 0.8778, 0.625, 0.2245], ["Si", 0.0027, 0.25, 0.1796], ["Ge", 0.2472, 0.0, 0.1796], ["Si", 0.0027, 0.75, 0.1796], ["Ge", 0.2472, 0.5, 0.1796], ["Si", 0.5027, 0.25, 0.1796], ["Ge", 0.7472, 0.0, 0.1796], ["Si", 0.5027, 0.75, 0.1796], ["Ge", 0.7472, 0.5, 0.1796], ["Si", 0.1223, 0.125, 0.1347], ["Ge", 0.3778, 0.375, 0.1347], ["Si", 0.1223, 0.625, 0.1347], ["Ge", 0.3778, 0.875, 0.1347], ["Si", 0.6223, 0.125, 0.1347], ["Ge", 0.8778, 0.375, 0.1347], ["Si", 0.6223, 0.625, 0.1347], ["Ge", 0.8778, 0.875, 0.1347], ["Si", 0.0046, 0.9989, 0.0886], ["Ge", 0.2502, 0.2463, 0.0901], ["Si", 0.0141, 0.4961, 0.0896], ["Ge", 0.2495, 0.7439, 0.0885], ["Si", 0.5063, 0.9992, 0.0922], ["Ge", 0.7504, 0.2445, 0.0874], ["Si", 0.5052, 0.4988, 0.0884], ["Ge", 0.7503, 0.7483, 0.0905], ["Si", 0.1348, 0.376, 0.0444], ["Ge", 0.3858, 0.1215, 0.0474], ["Si", 0.1198, 0.8679, 0.0442], ["Ge", 0.3761, 0.6133, 0.0423], ["Si", 0.6191, 0.3665, 0.0421], ["Ge", 0.8849, 0.1229, 0.0403], ["Si", 0.618, 0.8682, 0.0488], ["Ge", 0.8772, 0.6126, 0.0472], ["Si", 0.9893, 0.2787, 0.0007], ["Ge", 0.2704, 0.9851, 0.0038], ["Si", 0.003, 0.7938, 0.9843], ["Ge", 0.259, 0.4848, 0.9912], ["Si", 0.4861, 0.2516, 0.9981], ["Ge", 0.7622, 0.9668, 0.0036], ["Si", 0.4755, 0.7707, 0.0034], ["Ge", 0.7673, 0.4775, 0.0003], ["O", 0.2503, 0.8117, 0.7337], ["Al", 0.3248, 0.6894, 0.5414], ["O", 0.8046, 0.3645, 0.6466], ["Al", 0.0653, 0.3314, 0.9064], ["O", 0.6484, 0.203, 0.7017], ["O", 0.783, 0.7464, 0.6355], ["Lu", 0.6527, 0.7651, 0.6956], ["Al", 0.1663, 0.8415, 0.6859], ["O", 0.4927, 0.6889, 0.8565], ["O", 0.0073, 0.5821, 0.4929], ["O", 0.53, 0.1935, 0.9521], ["O", 0.126, 0.5827, 0.7569], ["O", 0.0757, 0.8238, 0.7968], ["O", 0.5161, 0.0433, 0.4922], ["O", 0.5421, 0.3534, 0.6526], ["O", 0.4873, 0.8854, 0.8012], ["O", 0.3182, 0.8324, 0.5633], ["O", 0.6712, 0.4089, 0.772], ["O", 0.5485, 0.7402, 0.9582], ["Al", 0.0179, 0.5001, 0.8359], ["O", 0.6708, 0.4832, 0.8534], ["O", 0.2561, 0.2342, 0.73], ["O", 0.0415, 0.0894, 0.7977], ["O", 0.1876, 0.6183, 0.5597], ["Lu", 0.0873, 0.0442, 0.9179], ["O", 0.2222, 0.0122, 0.6099], ["O", 0.9844, 0.6458, 0.9777], ["O", 0.4491, 0.1042, 0.651], ["O", 0.8661, 0.8466, 0.9893], ["O", 0.2097, 0.3788, 0.8953], ["Lu", 0.1054, 0.7723, 0.8788], ["O", 0.0717, 0.8281, 0.5451], ["Lu", 0.7022, 0.9966, 0.5174], ["Al", 0.3483, 0.1593, 0.7711], ["O", 0.8878, 0.551, 0.8081], ["O", 0.9866, 0.6052, 0.6159], ["Lu", 0.98, 0.2996, 0.663], ["O", 0.9249, 0.2251, 0.7224], ["O", 0.2803, 0.2603, 0.504], ["O", 0.1281, 0.6056, 0.8447], ["O", 0.3451, 0.4671, 0.7086], ["O", 0.6816, 0.5488, 0.5732], ["O", 0.2831, 0.0047, 0.7861], ["Al", 0.8414, 0.8361, 0.8816], ["O", 0.6876, 0.0642, 0.8623], ["O", 0.921, 0.9716, 0.8924], ["Lu", 0.9407, 0.0278, 0.7226], ["Lu", 0.5261, 0.4031, 0.7201], ["Al", 0.0468, 0.0341, 0.6277], ["O", 0.8411, 0.8519, 0.825], ["Al", 0.142, 0.9688, 0.8077], ["O", 0.9039, 0.0646, 0.6542], ["Lu", 0.6714, 0.9287, 0.8074], ["O", 0.0429, 0.8668, 0.6299], ["O", 0.4692, 0.7964, 0.7242], ["Al", 0.6784, 0.2741, 0.6494], ["O", 0.3773, 0.8704, 0.9891], ["Al", 0.7744, 0.4414, 0.8149], ["O", 0.825, 0.2898, 0.8215], ["Al", 0.2563, 0.4164, 0.6649], ["Al", 0.975, 0.957, 0.5425], ["O", 0.8679, 0.39, 0.4704], ["O", 0.689, 0.7555, 0.7682], ["Lu", 0.476, 0.2362, 0.5146], ["O", 0.107, 0.1779, 0.643], ["O", 0.0406, 0.2019, 0.8722], ["Lu", 0.3787, 0.8581, 0.86], ["Lu", 0.5048, 0.6772, 0.7828], ["O", 0.309, 0.2901, 0.6352], ["Lu", 0.6252, 0.7376, 0.5776], ["O", 0.4372, 0.0504, 0.7342], ["O", 0.7872, 0.0578, 0.7754], ["O", 0.3985, 0.1534, 0.5708], ["O", 0.4986, 0.3547, 0.5693], ["O", 0.8836, 0.8386, 0.7111], ["Al", 0.6037, 0.8702, 0.9291], ["O", 0.8872, 0.3769, 0.9861], ["Lu", 0.602, 0.5981, 0.9007], ["Al", 0.3841, 0.9037, 0.755], ["O", 0.0761, 0.8554, 0.9451], ["O", 0.4556, 0.4601, 0.8943], ["O", 0.533, 0.73, 0.6365], ["Lu", 0.8677, 0.1067, 0.8423], ["Lu", 0.7432, 0.0001, 0.6235], ["O", 0.6933, 0.1997, 0.4952], ["Al", 0.9372, 0.7504, 0.6618], ["O", 0.2371, 0.7014, 0.4908], ["O", 0.709, 0.8084, 0.5026], ["Lu", 0.3715, 0.3014, 0.9143], ["O", 0.89, 0.5943, 0.6975], ["Al", 0.5694, 0.1039, 0.8994], ["O", 0.5975, 0.9323, 0.5741], ["Al", 0.096, 0.6862, 0.5199], ["Lu", 0.7664, 0.2396, 0.7557], ["Lu", 0.2437, 0.4063, 0.7666], ["O", 0.4875, 0.2121, 0.8697], ["O", 0.3733, 0.8792, 0.4615], ["O", 0.9734, 0.4603, 0.8946], ["O", 0.6831, 0.9874, 0.9544], ["Lu", 0.3176, 0.5751, 0.8625], ["O", 0.1796, 0.9525, 0.8636], ["Lu", 0.4185, 0.9751, 0.5962], ["Al", 0.4607, 0.2549, 0.6145], ["O", 0.8324, 0.9532, 0.5652], ["Al", 0.9126, 0.5798, 0.9287], ["O", 0.2418, 0.0654, 0.9561], ["O", 0.6271, 0.614, 0.462], ["O", 0.4703, 0.2676, 0.7706], ["O", 0.0431, 0.2382, 0.9534], ["Al", 0.1852, 0.7207, 0.7755], ["O", 0.513, 0.4349, 0.4933], ["O", 0.2546, 0.5507, 0.6361], ["O", 0.1061, 0.4266, 0.6901], ["O", 0.5555, 0.5907, 0.7153], ["O", 0.2638, 0.2364, 0.8133], ["O", 0.2754, 0.8127, 0.6457], ["O", 0.3793, 0.3476, 0.9834], ["Al", 0.1851, 0.8541, 0.5966], ["O", 0.9304, 0.977, 0.4876], ["O", 0.2782, 0.7328, 0.8982], ["O", 0.3966, 0.4941, 0.8013], ["O", 0.6432, 0.9563, 0.682], ["O", 0.0794, 0.7111, 0.6875], ["Lu", 0.5234, 0.3643, 0.8278], ["O", 0.6956, 0.7907, 0.894], ["O", 0.6556, 0.1653, 0.6108], ["O", 0.0968, 0.3795, 0.5963], ["Al", 0.0468, 0.5678, 0.7073], ["Al", 0.5481, 0.4912, 0.5488], ["O", 0.4674, 0.6299, 0.5476], ["O", 0.313, 0.7259, 0.8074], ["Al", 0.1246, 0.5339, 0.6025], ["Lu", 0.3899, 0.6675, 0.675], ["O", 0.039, 0.0788, 0.5698], ["Lu", 0.8111, 0.5477, 0.6263], ["O", 0.9245, 0.7049, 0.8951], ["O", 0.7623, 0.5461, 0.9472], ["Al", 0.5491, 0.0761, 0.6946], ["Lu", 0.8781, 0.7301, 0.7726], ["O", 0.4966, 0.9598, 0.9023], ["O", 0.1175, 0.1123, 0.4658], ["Lu", 0.1892, 0.215, 0.5772], ["Al", 0.1091, 0.2265, 0.8202], ["O", 0.1203, 0.9913, 0.6972], ["Lu", 0.2637, 0.1206, 0.6771], ["O", 0.0753, 0.3761, 0.8075]]}, "definitions": "The barrier for holes is the channel's valence edge less the insulator's, and that for electrons is the insulator's conduction edge less the channel's. By our own rule, the glass's valence edge passes over one filled level for every 20 anions, which in oxides usually puts it 0.2 to 0.7 eV under the highest, and with nitrogen can put it further. Its conduction edge passes over up to as many empty levels that are spread over fewer than ten atoms.", "run_times": ["r²SCAN and HSE06 on the channel's crystal in our DFT code (8 atoms): 40 s on 16 vCPUs (AMD EPYC).", "melt, quench and vibrations of the glass with PET-MAD, 6 runs (110 atoms): 2,992 to 3,443 s each on 4 vCPUs (AMD EPYC).", "r²SCAN relaxation of the glass in our DFT code, 6 runs (110 atoms): 153 to 963 s each on 16 vCPUs (AMD EPYC, Intel Xeon).", "levels of the glass in our DFT code, once with HSE06 and twice with dielectric-dependent PBE0, 6 runs (110 atoms): 305 to 1,086 s each on 16 vCPUs (AMD EPYC, Intel Xeon).", "melt and quench of the insulator on the channel with PET-MAD, 10 runs (234 atoms): 744 to 1,373 s each on 16 vCPUs (AMD EPYC, Intel Xeon).", "r²SCAN relaxation of the stack in our DFT code, 10 runs (234 atoms): 183 to 507 s each on 16 vCPUs (AMD EPYC, Intel Xeon)."]}